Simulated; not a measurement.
{"formula": "LiH", "space_group": "Fm-3m", "property": "the elastic constants, and the bulk, shear and Young's moduli, in a hybrid", "method": {"name": "small strains in a hybrid, starting from the crystal as relaxed in HSEsol", "program": "dft", "run_in": "HSEsol", "as_run": ["The DFT code strained the relaxed crystal in HSEsol. Its stresses are corrected for a coarse k-mesh by runs of r²SCAN."], "in_general": "The crystal is strained slightly along each independent direction, in the hybrid that relaxed it and its own magnetic order. Each cell's atoms are relaxed on a coarse k-mesh, and r²SCAN's change of stress on a fine one corrects for that, except in a magnetic or correlated insulator, or where a strain nearly closes r²SCAN's gap. The moduli are Hill's means at 0 K. The DFT code relaxes the crystal and each strained cell's atoms, and gives the stresses. Our own scripts combine them and fit the constants."}, "notes": ["The DFT code strained the relaxed crystal in HSEsol. Its stresses are corrected for a coarse k-mesh by runs of r²SCAN."], "values": {"bulk_modulus_in_GPa": 38, "shear_modulus_in_GPa": 46, "Young's_modulus_in_GPa": 99}, "structure": {"cell": {"a": 3.971}, "sites": [["Li", "4a", 0, 0, 0], ["H", "4b", 0.5, 0.5, 0.5]], "relaxed_in": "HSEsol", "starting_structure": "a measured one, of the deuterated compound, from the Crystallography Open Database"}, "notes_on_the_results": {"notes": ["Elastic constants in GPa (atoms relaxed under strains of about 1%): C₁₁ = 91.6, C₁₂ = 11.1, C₄₄ = 51.1.", "A polycrystal, by Hill's mean: bulk modulus 38.0 GPa, shear modulus 46.4 GPa, Young's modulus 98.9 GPa, Poisson's ratio 0.07.", "Held at the hybrid's lattice and not its own, and with its atoms relaxed, r²SCAN gives a bulk modulus of 39.4 GPa and a shear modulus of 46.9 GPa."]}, "run_times": {"this_calculation": ["r²SCAN relaxation in a fixed cell for the elastic constants, 3 runs (2 atoms, 10×10×10 k-mesh, 1 step): 1 s each on 4 vCPUs (AMD EPYC), summing to 3 s.", "HSEsol relaxation in a fixed cell for the elastic constants, 2 runs (2 atoms, 6×6×6 k-mesh, 1 step): 1 s each on 16 vCPUs (AMD EPYC).", "r²SCAN single point for the elastic constants, 4 runs (2 atoms): from 1 s (6×6×6 k-mesh) to 1 s (10×10×10 k-mesh) on 4 vCPUs (AMD EPYC), summing to 4 s.", "Together these used 60 vCPU-seconds."]}}